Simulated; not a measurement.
{"film": "amorphous In–Ga oxide (In:Ga = 1:5)", "defect": "an oxygen vacancy", "method": "Plane-wave PAW DFT in VASP 6.6.1, with the potentials In_d, Ga_d_GW, Zn, O and H, at 450 eV, in a periodic amorphous cell of about 72 metal atoms, made self-consistent at the one k-point (¼, ¼, ¼). Each run begins with a rough one in PBEsol, which in a charged cell gives a BRMIX warning, as it starts from neutral atoms. Every run is a single point at a structure that r²SCAN relaxed in our DFT code, in a cell that a learned potential had quenched. A defect's structure is a minimum from a search about one site. It needn't be the lowest there, nor its charge the stable one. The cell has one defect for about 100 O, and a uniform background cancels any charge. Its O are matched to the perfect film's by the least movement, which also names any vacant site, and a distance from the defect is from the nearest of that site and its H. r²SCAN and LAK are meta-GGAs, and HSE06 is a screened hybrid. A quadrupole coupling, as NMR sees it, is C_Q = eQV_zz/h, where V_zz is the largest principal value in size of the electric field gradient at the nucleus, with the atoms at rest and no spin. η is that tensor's asymmetry, from 0 to 1, and near 1 the sign of C_Q means little. Q is 2.85783 for ²H, −25.58 for ¹⁷O, 772 for ¹¹⁵In, 107 for ⁷¹Ga and 122 for ⁶⁷Zn, in mb (Pyykkö, Mol. Phys. 116, 1328, 2018), the last good to 8%. The cores are frozen, so their polarisation is left out. The atoms described are any H, any hydroxyl's O, the nearest metal to any H on metal and, where electrons are trapped, the nearby metal or pair of metals whose spheres gain most s electrons in r²SCAN. Beside an H, those must also match the metals that hold the electrons in our DFT code. If that leaves no O or no metal, the most changed one is added, which is that within 4 Å whose 1s level the defect moves most, up or down. In, Ga and Zn count as bonded to O within 2.65, 2.35 and 2.5 Å, and to H within 2.45, 2.2 and 2.25, and H to O within 1.3.", "film's_making": "The film is modelled by 8 cubic, periodic and stoichiometric cells of 180 atoms, with no surface and no hydrogen of their own. A learned potential cooled each from a melt, at 10 K/ps from 1,900 to 700 K, at no pressure. r²SCAN relaxed the cells to zero pressure, though a cube keeps a shear stress of about 1 GPa, and aged them: it put a vacancy (neutral, and +2) or a proton at each O, or a hydride beside each metal atom, relaxed, undid that and relaxed again, and kept any form that was over 0.04 eV lower with no O–O or metal–metal bond. A wider search can still find lower ones. A sputtered or ALD film isn't made so, and its structure may differ.", "known_errors": "Against PySCF's r²SCAN with all electrons in 11 small molecules, the gradients at In, Ga and Zn were on average 10 to 12% too small with the usual potentials, and 2 to 4% with semicore ones, which free the next s and p shells. With either they were about 4% too small at O, and 3% too large at H. In four cells of amorphous InGaZnO₄, semicore potentials raised In's by 10%, Ga's by 9% and Zn's by 4%. No value here is corrected for that. In five defects' cells with the usual potentials, a cutoff of 600 eV or four k-points moved an element's in r²SCAN by under 1% on average. No larger cell was tried, and no second code has repeated a film.", "lab_check": "Against seven measured couplings of Zn, Ga and O in crystalline oxides and hydroxides, r²SCAN's median miss was 20%, which misses our bar of 15%, LAK's 20% and HSE06's 18%. r²SCAN's were 20 to 26% too small at three Ga, 43% at the one Zn, and up to 17% too large at three O. With semicore potentials, which we tried afterwards, its median miss was 18%. We found none at In or H, or in a film.", "series": "Quadrupole couplings: oxygen vacancies in amorphous In–Ga oxide (In:Ga = 1:5)", "cell": {"name": "cell 5, site 128", "atoms_with_no_defect": "In12 Ga60 O108", "side_Å": 12.96, "film's_density_g/cm³": 5.5}, "charge": "0", "metals_about_the_vacant_site_in_the_perfect_film": "InGa2", "atoms_within_4_Å_of_the_defect_or_described_below,_by_their_numbers_in_this_cell,_xyz_in_Å": "the vacant site: 0.00 0.00 0.00; Ga 26: 1.36 0.47 0.48; In 2: -1.12 0.20 1.39; O 88: 1.17 1.45 -1.17; Ga 66: -0.69 1.54 -1.51; O 120: -2.03 1.22 -0.29; O 150: 0.71 -2.76 0.01; O 160: 2.82 -0.66 0.08; O 122: -0.56 -1.47 2.60; O 132: -1.04 0.33 -2.86; O 74: 2.17 1.21 2.03; Ga 44: 0.26 -2.67 -1.78; O 147: -1.51 -2.21 -1.84; O 151: -0.54 2.13 2.47; Ga 17: 2.36 -2.33 0.66; O 169: 1.22 -1.58 -2.90; In 0: -0.91 -3.17 1.34; O 140: -2.72 -2.22 0.77; Ga 22: -2.56 -0.81 -2.65; Ga 25: 2.31 1.34 -2.66; O 83: -0.75 3.40 -1.63; O 91: -2.77 0.69 2.64; O 73: 2.38 -1.89 2.45", "nuclei": [{"nucleus": "¹⁷O of atom 140", "is": "the most changed O within 4 Å", "neighbours_(and_how_many_O_each_metal_has)": "Ga at 1.86 Å (4 O), Ga at 1.92 Å (5 O), In at 2.12 Å (5 O)", "from_the_defect_Å": 3.59, "in_the_perfect_film": "Ga at 1.91 Å (4 O), Ga at 2.00 Å (5 O), In at 2.18 Å (5 O), In at 2.33 Å (6 O)", "moved_from_there_Å": 0.12, "in_the_perfect_film_in_r²SCAN": {"C_Q_MHz": 2.74, "η": 0.49}, "C_Q_MHz": {"r²SCAN": -2.9, "LAK": -2.74, "HSE06": 2.99}, "η": {"r²SCAN": 0.96, "LAK": 0.91, "HSE06": 1.0}}, {"nucleus": "⁷¹Ga of atom 26", "is": "a metal with a share of the trapped electrons", "neighbours": "O at 1.89, 1.90 and 1.92 Å; nearest metal In at 2.66 Å", "from_the_defect_Å": 1.52, "in_the_perfect_film": "O at 1.82, 1.83, 1.84 and 1.86 Å; nearest metal Ga at 2.86 Å", "moved_from_there_Å": 0.41, "s_electrons_gained_in_r²SCAN": 0.11, "in_the_perfect_film_in_r²SCAN": {"C_Q_MHz": -17.6, "η": 0.42}, "C_Q_MHz": {"r²SCAN": 21.9, "LAK": 22.6, "HSE06": 22.5}, "η": {"r²SCAN": 0.71, "LAK": 0.81, "HSE06": 0.75}}, {"nucleus": "¹¹⁵In of atom 2", "is": "a metal with a share of the trapped electrons", "neighbours": "O at 2.12, 2.14, 2.17 and 2.29 Å; nearest metal Ga at 2.66 Å", "from_the_defect_Å": 1.8, "in_the_perfect_film": "O at 2.05, 2.08, 2.11, 2.13, 2.33 and 2.65 Å; nearest metal Ga at 3.08 Å", "moved_from_there_Å": 0.6, "s_electrons_gained_in_r²SCAN": 0.1, "in_the_perfect_film_in_r²SCAN": {"C_Q_MHz": 395, "η": 0.2}, "C_Q_MHz": {"r²SCAN": 374, "LAK": 378, "HSE06": 395}, "η": {"r²SCAN": 0.44, "LAK": 0.5, "HSE06": 0.47}}], "other_atoms_within_4_Å": {"columns": "the atom (and its neighbours), its distance from the defect in Å, C_Q in MHz in the perfect film in r²SCAN, the same here in r²SCAN, LAK and HSE06, and η here in r²SCAN", "rows": ["O 88 (Ga3) 2.20 3.97 5.03 4.73 5.20 0.33", "Ga 66 (4 O, was 5 O) 2.26 5.2 22.9 22.8 23.4 0.23", "O 120 (InGa2) 2.39 4.93 5.55 5.16 5.74 0.62", "O 150 (InGa2) 2.85 6.45 6.01 5.61 6.23 0.25", "O 160 (InGa2) 2.90 5.10 5.03 4.73 5.22 0.41", "O 122 (In2Ga) 3.04 3.72 4.32 4.02 4.44 0.54", "O 132 (Ga3) 3.06 5.60 5.33 4.96 5.55 0.67", "O 74 (In2Ga2) 3.21 -2.89 -1.95 -1.86 -2.00 0.66", "Ga 44 (4 O) 3.22 9.0 -6.8 -6.7 -7.1 0.56", "O 147 (Ga3) 3.24 4.83 4.73 4.42 4.93 0.59", "O 151 (In2Ga2) 3.31 2.45 2.19 2.02 2.35 0.41", "Ga 17 (4 O) 3.38 10.6 12.1 12.1 12.4 0.67", "O 169 (InGa2) 3.53 5.72 5.65 5.27 5.85 0.49", "In 0 (5 O) 3.56 137 135 134 142 0.52", "Ga 22 (5 O) 3.77 16.8 16.3 16.2 16.9 0.31", "Ga 25 (4 O) 3.78 -20.3 -21.2 -21.3 -22.0 0.66", "O 83 (Ga3) 3.84 6.69 6.63 6.22 6.85 0.35", "O 91 (InGa2) 3.89 4.79 -5.00 -4.73 -5.21 0.94", "O 73 (InGa2) 3.91 5.77 5.84 5.51 6.04 0.37"]}, "run_times": ["r²SCAN ground state, with core levels and field gradients, in VASP, 2 runs (179 to 180 atoms): 732 to 736 s each on 16 vCPUs (AMD EPYC).", "LAK ground state, with core levels and field gradients, in VASP (179 atoms): 777 s on 16 vCPUs (Intel Xeon).", "HSE06 ground state, with core levels and field gradients, in VASP (179 atoms): 2,864 s on 16 vCPUs (Intel Xeon)."]}